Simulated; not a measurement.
{"formula": "CuMn2O4", "space_group": "Imma", "property": "relaxed structure and formation energy", "method": {"name": "r²SCAN+U (U = 1.7 eV on Mn)", "program": "dft", "known_error": "On oxides and halides with a U in our tests, it missed measured formation enthalpies by 0.03 eV per atom and volumes by 1% on average. Its competing phases and elements may have used any of our builds. Put on one zero, their energies agreed within 0.13 meV per atom in nine of ten, but about one magnetic run in fifty ended in another state."}, "notes": ["A learned potential took the relaxation's first steps, and DFT finished it. No distortion of lower symmetry was looked for, except any that an order of spins or orbitals brings, so the crystal may be unstable against one.", "The hull is built from a list of measured and predicted phases of these elements, in the same method. Most of those were relaxed by a learned potential and then loosely by DFT, which in a few left the potential's cell as it was.", "The energies of the metals with a U, and of O₂, F₂ and Cl₂, each have a shift that is fitted to measured formation enthalpies.", "A label such as Mn1 counts that element's sites, in the structure's order.", "The formation energy is relative to fcc Cu, Mn's fitted energy and O₂'s fitted energy.", "r²SCAN binds monovalent Cu in oxides too weakly against divalent Cu and the metal, by about 0.1 eV for each Cu atom in our test against measurement. So it makes Cu₂O unstable against CuO and Cu, though the real one is stable.", "r²SCAN+U can choose the wrong magnetic order, or give one to a crystal that really has none."], "caution": "Some of these results are doubtful; see the notes after them.", "structure": {"cell": {"a": 5.7, "b": 5.774, "c": 9.13}, "sites": [["Cu", "4c", 0.25, 0.25, 0.25], ["Mn", "4a", 0, 0, 0], ["Mn", "4e", 0, 0.25, 0.649], ["O", "8h", 0, 0.0232, 0.2117], ["O", "8i", 0.2231, 0.25, 0.9901]], "relaxed_in": "r²SCAN+U (U = 1.7 eV on Mn)", "before_relaxation": {"source": "a calculated one from the Materials Project", "space_group": "Imma", "cell": {"a": 5.81, "b": 5.917, "c": 9.203}, "sites": [["Cu", "4c", 0.25, 0.25, 0.25], ["Mn", "4a", 0, 0, 0], ["Mn", "4e", 0, 0.25, 0.649], ["O", "8h", 0, 0.0262, 0.2157], ["O", "8i", 0.224, 0.25, 0.9882]]}}, "values": {"formation_energy_eV_per_atom": -1.646, "energy_above_hull_meV_per_atom": 37, "band_gap_eV": 0.21, "gap_is_direct": false, "least_direct_gap_eV": 0.76, "density_g_per_cm3": 5.25, "volume_Å3_per_atom": 10.73, "magnetic_order": "ferrimagnetic", "kind_of_order_is_decided_in_this_method": true, "net_moment_μB_per_formula_unit": 7.0, "dimensions_of_bonding": 3, "is_polar": false, "nearest_neighbours_Å": {"Mn–O": 1.93, "Cu–O": 1.97}, "neighbours": {"Cu": "6 O (4 at 1.97 and 2 at 2.38 Å) [CuO₆ octahedron, uneven bonds, angles 77 to 103°]", "Mn1": "6 O (4 at 1.93 and 2 at 1.94 Å) [MnO₆ octahedron, angles 83 to 97°]", "Mn2": "4 O at 2.03 Å [MnO₄ tetrahedron, angles 102 to 113°]", "O1": "2 Mn at 1.94 and 2.03 Å and 2 Cu at 1.97 Å", "O2": "3 Mn (2 at 1.93 and 1 at 2.03 Å) and 1 Cu at 2.38 Å"}, "shortest_distances_of_other_pairs_Å": {"Cu–Cu": 2.85, "Mn–Mn": 2.89, "Cu–Mn": 3.05}, "lowest_mixture_of_other_formulas": [{"formula": "Mn2O3", "space_group": "Pbca", "share_of_atoms": 0.714, "formation_energy_eV_per_atom": -2.018, "structure_is_from": "the Materials Project"}, {"formula": "CuO", "space_group": "C2/c", "share_of_atoms": 0.286, "formation_energy_eV_per_atom": -0.845, "structure_is_from": "the Materials Project"}], "energy_above_that_mixture_meV_per_atom": 37}, "measured": ["Measured on Mn2CuO4 (Fd-3m): density 5.01 g/cm³.", "Measured on CuMn2O4 (Fd-3m): density 5270 kg/m³.", "Measured on Mn2CuO4 (Fd-3m): volume 10.25 Å³/atom (diffraction)."], "notes_on_the_results": {"notes": ["Through its 6 O, Cu shares edges with 2 Cu and 4 Mn, and corners with 6 Mn. Through its 6 O, Mn1 shares edges with 4 Cu and 2 Mn, and corners with 6 Mn (Mn–O–Mn 123 to 125°). Through its 4 O, Mn2 shares corners with 6 Cu and 6 Mn (Mn–O–Mn 123 to 125°).", "Another structure of this formula, one from the Materials Project in space group Imma too but with its atoms arranged differently, lies 8 meV per atom below the crystal. That structure has a formation energy of −1.654 eV per atom and 10.5 Å³ per atom, and is listed with 14 atoms in its primitive cell. On its own mesh of k-points, that structure's gap is zero in r²SCAN+U (a full calculation may find another magnetic order, and a gap that differs by about 1 eV).", "Another structure of this formula, one from the Materials Project in space group I4_1/amd, lies 3 meV per atom below the crystal, which counts as a tie, and its volume is about 2% smaller.", "Occupations of the d shells' natural orbitals, out of 1 for each spin, with U = 1.7 eV on Mn: Mn1, majority 0.99 × 3, 0.56, 0.54 and minority 0.29, 0.28, 0.11 × 2, 0.09; Mn2, majority 0.99 × 2, 0.97 × 2, 0.96 and minority 0.09, 0.08, 0.07, 0.04, 0.03.", "The electrons with a U may settle in several states, and this is the lowest that a search found in this cell.", "The band gap is indirect, from Γ to the zone-boundary point k = (0, 0, 1). Both edges of the gap belong to the majority spin. The least direct gap within one spin lies at a point near k = (0.39, 0.38, 0). Here k is in the reciprocal axes of the conventional cell.", "The crystal has moments on Cu, which has no U, and in our tests on such compounds so narrow a gap in r²SCAN+U was typically a seventh of HSE06's."]}, "run_times": {"relaxation_and_ground_state": ["The learned potential PET-OMat, first guess at the structure, which DFT may not use (14 atoms): 8 s on 4 vCPUs (AMD EPYC).", "r²SCAN+U single point, 26 runs (spin-polarised): from 14 s (14 atoms, 32 k-points, light settings) to 53 s (14 atoms, 72 k-points, light settings) on 4 vCPUs (Intel Xeon), summing to 11 min.", "r²SCAN+U single point, 15 runs (spin-polarised): from 11 s (28 atoms, 54 k-points, light settings) to 28 s (28 atoms, 64 k-points, light settings) on 16 vCPUs, summing to 4.8 min.", "r²SCAN+U search for the lowest filling of the orbitals, 2 runs (14 atoms, 16 k-points, spin-polarised, light settings): 17 to 33 s each on 4 vCPUs (Intel Xeon).", "r²SCAN+U relaxation, 3 runs (14 atoms, 5×5×5 k-mesh, spin-polarised): from 20 s to 22 s (both of those: 6 steps) on 16 vCPUs (Intel Xeon), summing to 63 s.", "r²SCAN+U single point with band energies, 2 runs (14 atoms, 245 k-points, spin-polarised): 16 s (bands at 143 k-points) and 17 s (bands at 19 k-points) on 16 vCPUs (Intel Xeon).", "Together these used 2.5 vCPU-hours."]}}